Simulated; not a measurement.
{"material": "P6/mmm VB₂(10-11) on Fm-3m Al(100)", "family": "joints between two conductors", "design": {"substrate": "Al", "film": "VB2", "fit": 1}, "method": "One abrupt interface between two stoichiometric slabs in vacuum, at 0 K, with the film strained to the substrate. Indices are on the axes of each space group's standard setting. Each crystal was relaxed beforehand in r²SCAN+rVV10 in VASP. The learned potential PET-MAD ranked its faces and endings, and with D3 chose the arrangement, and but for magnetic metals and some other magnets set the film's thinning and inner displacements and each slab's far face, which DFT holds as they are. r²SCAN+rVV10 in our DFT code (PAW, 480 eV, dipole correction) relaxed up to 6 Å on each side of the interface, and the same atoms of each slab alone, for up to three pairs of endings. The values are those of the pair with the highest work of separation less the cost of its two cuts, which is the potential's less what the bare slabs gain in DFT.", "check_against_measurements": {"summary": "The works were compared with published values for 30 pairs. The 6 pairs of solid elements, whose values rest on estimated surface energies, were 0.27 J/m² off (root mean square), but the 24 of a metal on a carbide, nitride or boride, mostly measured as liquid drops and then raised by 28% (the median by which the solid metals' calculated surface energies exceed their liquids' measured surface tensions), were 1.3 J/m² too high on average, and their differences hardly beat predicting none (1.15 against 1.26 J/m²). The work functions of 41 faces, nearly all of elements, were 0.31 eV off, and 0.11 eV too low on average. Works between other compounds, and the distance, are unchecked. About a fifth of the library was added after this comparison: most of its magnets, ordered alloys and semimetals, every crystal of over 24 atoms, and those with Pr, Nd or a noble gas.", "properties": {"work of separation": {"bar": "missed, with an error in a change of 1.18 J/m², against a bar of 0.45 and 1.44 for predicting no change", "least_change_taken_as_resolved": "1.45 J/m²"}, "contact potential": {"bar": "missed, with an error in a change of 0.41 eV, against a bar of 0.30 and 0.82 for predicting no change", "least_change_taken_as_resolved": "0.45 eV"}}}, "warnings": ["Nothing tests how far the two crystals would react in time, or whether this interface could be grown. Other faces, endings or oxygen contents can give very different values."], "substrate": {"formula": "Al", "space_group": "Fm-3m", "lattice_lengths_A": [3.978, 3.978, 3.978], "face": "(100)", "cells_in_the_ending": 1, "outer_planes_before_relaxing": "Al, Al at 2.0 Å", "bare_work_function_eV": 4.3}, "film": {"formula": "VB2", "space_group": "P6/mmm", "lattice_lengths_A": [2.986, 2.986, 3.008], "face": "(10-11)", "cells_in_the_ending": 1, "outer_planes_before_relaxing": "B, V at 0.3 Å, B at 0.7 Å, B at 2.0 Å", "on_the_relaxed_bare_face": "each element's outermost atom lies at a depth of 0.0 Å for B and 0.4 Å for V", "note": "The lattice lengths are the unstrained crystal's, and the bare levels the strained film's.", "bare_work_function_eV": 4.73}, "fit": "8 cells of VB₂(10-11) on 12 of Al(100), with [10-1-2] along [010], in 94.9 Å² and 216 atoms; the film is strained by +0.3% and −0.1% in the plane and +0.2% along its normal", "values": {"work_of_separation_J_per_m2": 2.65, "shortest_distance_across_A": 2.2, "contact_potential_eV": 0.43}, "standard_errors": {}, "definitions": {"work_of_separation_J_per_m2": "The energy to part the interface into two relaxed slabs, with the film still strained.", "shortest_distance_across_A": "The shortest distance between an atom of the substrate and one of the film.", "contact_potential_eV": "The film's work function less the substrate's, on the bare faces that join."}, "search": ["the learned potential PET-MAD, with D3's dispersion, relaxed 32 placings, and has a work of separation of 2.85 J/m² for this one", "VB₂ ends, before relaxing and in one cell of its face, in B, V at 0.3 Å, B at 0.7 Å, B at 2.0 Å"], "other_endings": [], "bonding": "shortest distance across 2.20 Å (B–Al, the film's atom first); contacts within 1.17 times their covalent radii and 0.7 Å of both atoms' shortest: B–Al 13.7 per nm² at 2.20–2.37 Å, V–Al 14.7 per nm² at 2.54–2.80 Å", "structure": {"cell_A": [[-5.625, 5.625, 0.0], [-8.438, -8.438, 0.0], [0.0, 0.0, 35.84]], "symbols": "Al Al Al Al Al Al Al Al Al Al Al Al Al Al Al Al Al Al Al Al Al Al Al Al Al Al Al Al Al Al Al Al Al Al Al Al Al Al Al Al Al Al Al Al Al Al Al Al Al Al Al Al Al Al Al Al Al Al Al Al Al Al Al Al Al Al Al Al Al Al Al Al B V B B V B B V B B V B B V B B V B B V B B V B B V B B V B B V B B V B B V B B V B B V B B V B B V B B V B B V B B V B B V B B V B B V B B V B B V B B V B B V B B V B B V B B V B B V B B V B B V B B V B B V B B V B B V B B V B B V B B V B B V B B V B B V B B V B B V B B V B B V B B V B", "substrate_atoms": 72, "positions_from_the_learned_potential_A": [[-9.85, -1.41, 6.8], [-11.25, -2.81, 8.83], [-9.84, -1.41, 10.85], [-11.26, -2.81, 12.84], [-9.88, -1.39, 14.83], [-11.37, -2.79, 16.74], [-7.03, -4.22, 6.8], [-8.44, -5.63, 8.83], [-7.03, -4.22, 10.85], [-8.44, -5.63, 12.85], [-6.98, -4.24, 14.81], [-8.32, -5.58, 16.72], [-7.03, -1.41, 6.8], [-8.44, -2.81, 8.83], [-7.03, -1.41, 10.85], [-8.46, -2.84, 12.86], [-7.02, -1.42, 14.75], [-8.45, -2.83, 16.71], [-7.03, 1.4, 6.8], [-8.44, -0.0, 8.83], [-7.03, 1.41, 10.85], [-8.43, -0.01, 12.84], [-7.05, 1.44, 14.83], [-8.31, -0.12, 16.71], [-9.85, 1.4, 6.8], [-5.63, -5.63, 8.83], [-4.22, -4.22, 10.85], [-11.23, 0.01, 12.84], [-9.84, 1.41, 14.88], [-11.07, 0.13, 17.02], [-4.22, -1.41, 6.8], [-5.63, -2.81, 8.83], [-4.22, -1.41, 10.85], [-5.63, -2.81, 12.82], [-4.2, -1.46, 14.81], [-5.74, -2.69, 16.75], [-4.22, 1.4, 6.8], [-5.63, -0.0, 8.83], [-4.22, 1.41, 10.85], [-5.6, 0.02, 12.86], [-4.23, 1.43, 14.87], [-5.61, 0.03, 16.7], [-4.22, 4.22, 6.8], [-5.63, 2.81, 8.83], [-4.22, 4.22, 10.85], [-5.62, 2.82, 12.84], [-12.62, -4.26, 14.81], [-5.64, 2.94, 16.74], [-7.03, 4.22, 6.8], [-2.82, -2.81, 8.83], [-1.41, -1.41, 10.85], [-8.45, 2.79, 12.84], [-1.43, -1.41, 14.81], [-8.55, 2.64, 17.03], [-1.41, 1.4, 6.8], [-2.82, -0.0, 8.83], [-1.41, 1.41, 10.85], [-2.81, 0.0, 12.85], [-9.89, -6.98, 14.84], [-2.86, -0.12, 16.72], [-9.85, -4.22, 6.8], [-2.82, 2.81, 8.83], [-9.84, -4.22, 10.85], [-11.25, -5.62, 12.84], [-9.86, -4.21, 14.88], [-11.19, -5.68, 17.07], [-12.66, -1.41, 6.8], [-0.0, -0.0, 8.83], [-7.03, -7.03, 10.85], [-0.0, 0.0, 12.88], [-7.02, -7.01, 14.81], [-8.46, -8.41, 16.64], [-8.07, -2.47, 29.04], [-9.73, -0.8, 28.62], [-9.57, -3.07, 28.61], [-10.32, -2.32, 27.12], [-8.06, -2.47, 26.74], [-9.67, -0.87, 26.45], [-8.7, -3.94, 25.14], [-10.3, -2.34, 24.82], [-8.04, -2.49, 24.49], [-8.84, -1.7, 23.19], [-8.68, -3.96, 22.87], [-10.29, -2.36, 22.55], [-7.22, -3.31, 21.24], [-8.83, -1.71, 20.92], [-8.67, -3.96, 20.58], [-9.45, -3.19, 19.17], [-7.2, -3.34, 19.02], [-8.81, -1.7, 18.59], [-10.17, -4.58, 29.04], [-11.84, -2.91, 28.62], [-11.68, -5.18, 28.61], [-12.43, -4.43, 27.12], [-10.17, -4.58, 26.74], [-11.78, -2.97, 26.45], [-10.81, -6.05, 25.14], [-12.41, -4.45, 24.82], [-10.15, -4.6, 24.49], [-10.95, -3.81, 23.19], [-10.79, -6.07, 22.88], [-12.4, -4.46, 22.54], [-9.32, -5.42, 21.25], [-10.93, -3.82, 20.93], [-10.78, -6.08, 20.61], [-11.57, -5.3, 19.26], [-9.32, -5.46, 19.07], [-10.91, -3.85, 18.61], [-11.93, -0.71, 29.04], [-7.98, -4.67, 28.62], [-7.81, -6.94, 28.61], [-8.56, -6.19, 27.12], [-11.93, -0.71, 26.74], [-7.91, -4.73, 26.45], [-12.57, -2.18, 25.14], [-8.55, -6.21, 24.82], [-11.91, -0.73, 24.49], [-7.08, -5.56, 23.19], [-12.55, -2.2, 22.88], [-8.53, -6.22, 22.55], [-11.09, -1.56, 21.25], [-7.07, -5.58, 20.93], [-12.54, -2.22, 20.59], [-7.7, -7.06, 19.21], [-11.06, -1.59, 19.07], [-7.07, -5.61, 18.6], [-3.85, 1.75, 29.04], [-5.51, 3.42, 28.62], [-5.35, 1.15, 28.61], [-6.1, 1.9, 27.12], [-3.84, 1.75, 26.74], [-5.45, 3.35, 26.45], [-4.49, 0.28, 25.14], [-6.08, 1.88, 24.82], [-3.82, 1.73, 24.49], [-4.62, 2.52, 23.19], [-4.47, 0.26, 22.87], [-6.07, 1.86, 22.55], [-3.01, 0.9, 21.26], [-4.61, 2.51, 20.93], [-4.46, 0.25, 20.58], [-5.24, 1.02, 19.17], [-2.96, 0.89, 19.07], [-4.58, 2.48, 18.61], [-14.04, -2.82, 29.04], [-10.08, -6.78, 28.62], [-1.49, -0.61, 28.61], [-2.24, 0.14, 27.12], [-14.04, -2.82, 26.74], [-10.02, -6.84, 26.45], [-6.24, 4.15, 25.14], [-2.22, 0.12, 24.82], [-14.02, -2.84, 24.49], [-9.19, -7.67, 23.19], [-6.22, 4.13, 22.88], [-2.2, 0.1, 22.55], [-13.2, -3.67, 21.24], [-9.18, -7.69, 20.93], [-6.21, 4.12, 20.59], [-1.36, -0.73, 19.21], [-13.18, -3.69, 19.01], [-9.17, -7.69, 18.63], [-5.96, -0.36, 29.04], [-7.62, 1.31, 28.62], [-7.46, -0.96, 28.61], [-8.21, -0.21, 27.12], [-5.95, -0.36, 26.74], [-7.56, 1.24, 26.45], [-6.59, -1.83, 25.14], [-8.19, -0.23, 24.82], [-5.93, -0.38, 24.49], [-6.73, 0.41, 23.19], [-6.57, -1.85, 22.87], [-8.18, -0.25, 22.54], [-5.11, -1.21, 21.24], [-6.71, 0.4, 20.92], [-6.56, -1.86, 20.58], [-7.35, -1.08, 19.22], [-5.09, -1.23, 19.02], [-6.73, 0.38, 18.59], [-7.71, 3.51, 29.04], [-3.76, -0.45, 28.62], [-3.6, -2.72, 28.61], [-4.35, -1.97, 27.12], [-7.71, 3.51, 26.74], [-3.69, -0.51, 26.45], [-8.35, 2.04, 25.14], [-4.33, -1.99, 24.82], [-7.69, 3.48, 24.49], [-2.86, -1.35, 23.19], [-8.33, 2.02, 22.88], [-4.31, -2.0, 22.54], [-6.87, 2.66, 21.25], [-2.85, -1.36, 20.93], [-8.32, 2.01, 20.6], [-3.48, -2.83, 19.23], [-6.84, 2.63, 19.07], [-2.82, -1.36, 18.6], [-9.82, 1.4, 29.04], [-5.87, -2.56, 28.62], [-5.71, -4.83, 28.61], [-6.46, -4.08, 27.12], [-9.82, 1.4, 26.74], [-5.8, -2.62, 26.45], [-10.46, -0.07, 25.14], [-6.44, -4.1, 24.82], [-9.8, 1.37, 24.49], [-4.97, -3.45, 23.19], [-10.44, -0.09, 22.88], [-6.42, -4.11, 22.54], [-8.98, 0.55, 21.25], [-4.96, -3.47, 20.93], [-10.44, -0.1, 20.6], [-5.6, -4.95, 19.23], [-8.97, 0.55, 19.05], [-4.93, -3.5, 18.59]], "relaxed_positions_A": [[-9.85, -1.41, 6.8], [-11.25, -2.81, 8.83], [-9.84, -1.41, 10.85], [-11.26, -2.81, 12.83], [-9.87, -1.39, 14.85], [-11.4, -2.81, 16.82], [-7.03, -4.22, 6.8], [-8.44, -5.63, 8.83], [-7.03, -4.22, 10.85], [-8.44, -5.62, 12.85], [-7.0, -4.23, 14.83], [-8.31, -5.57, 16.78], [-7.03, -1.41, 6.8], [-8.44, -2.81, 8.83], [-7.03, -1.41, 10.85], [-8.46, -2.83, 12.85], [-7.01, -1.43, 14.79], [-8.45, -2.84, 16.79], [-7.03, 1.4, 6.8], [-8.44, -0.0, 8.83], [-7.03, 1.41, 10.85], [-8.44, 0.0, 12.85], [-7.05, 1.43, 14.85], [-8.33, -0.11, 16.78], [-9.85, 1.4, 6.8], [-5.63, -5.63, 8.83], [-4.22, -4.22, 10.85], [-11.23, 0.01, 12.83], [-9.84, 1.41, 14.91], [-11.1, 0.03, 17.03], [-4.22, -1.41, 6.8], [-5.63, -2.81, 8.83], [-4.22, -1.41, 10.85], [-5.63, -2.81, 12.81], [-4.21, -1.44, 14.83], [-5.73, -2.71, 16.82], [-4.22, 1.4, 6.8], [-5.63, -0.0, 8.83], [-4.22, 1.41, 10.85], [-5.61, 0.02, 12.85], [-4.22, 1.43, 14.89], [-5.6, 0.02, 16.79], [-4.22, 4.22, 6.8], [-5.63, 2.81, 8.83], [-4.22, 4.22, 10.85], [-5.63, 2.82, 12.83], [-12.63, -4.24, 14.83], [-5.62, 2.96, 16.82], [-7.03, 4.22, 6.8], [-2.82, -2.81, 8.83], [-1.41, -1.41, 10.85], [-8.45, 2.8, 12.83], [-1.42, -1.41, 14.83], [-8.46, 2.66, 17.04], [-1.41, 1.4, 6.8], [-2.82, -0.0, 8.83], [-1.41, 1.41, 10.85], [-2.82, 0.0, 12.84], [-9.89, -6.98, 14.84], [-2.87, -0.12, 16.78], [-9.85, -4.22, 6.8], [-2.82, 2.81, 8.83], [-9.84, -4.22, 10.85], [-11.25, -5.62, 12.83], [-9.87, -4.21, 14.89], [-11.16, -5.71, 17.12], [-12.66, -1.41, 6.8], [-0.0, -0.0, 8.83], [-7.03, -7.03, 10.85], [-0.0, 0.0, 12.85], [-7.02, -7.02, 14.83], [-8.47, -8.4, 16.71], [-8.07, -2.47, 29.15], [-9.74, -0.8, 28.73], [-9.57, -3.07, 28.73], [-10.33, -2.32, 27.23], [-8.07, -2.47, 26.86], [-9.67, -0.86, 26.57], [-8.71, -3.94, 25.26], [-10.31, -2.34, 24.94], [-8.04, -2.49, 24.61], [-8.84, -1.7, 23.3], [-8.69, -3.95, 22.98], [-10.29, -2.36, 22.64], [-7.22, -3.32, 21.33], [-8.82, -1.71, 21.0], [-8.67, -3.96, 20.67], [-9.45, -3.19, 19.27], [-7.19, -3.34, 19.13], [-8.81, -1.7, 18.69], [-10.18, -4.58, 29.15], [-11.84, -2.91, 28.73], [-11.68, -5.18, 28.73], [-12.43, -4.43, 27.23], [-10.18, -4.58, 26.86], [-11.78, -2.97, 26.57], [-10.82, -6.05, 25.26], [-12.41, -4.45, 24.94], [-10.15, -4.6, 24.61], [-10.95, -3.81, 23.3], [-10.8, -6.07, 22.99], [-12.4, -4.47, 22.64], [-9.33, -5.42, 21.35], [-10.94, -3.82, 21.01], [-10.78, -6.08, 20.7], [-11.57, -5.3, 19.34], [-9.31, -5.46, 19.16], [-10.91, -3.85, 18.71], [-11.93, -0.71, 29.15], [-7.98, -4.67, 28.73], [-7.82, -6.94, 28.73], [-8.57, -6.19, 27.23], [-11.93, -0.71, 26.86], [-7.91, -4.73, 26.57], [-12.57, -2.18, 25.26], [-8.55, -6.21, 24.94], [-11.91, -0.73, 24.61], [-7.08, -5.56, 23.3], [-12.56, -2.2, 22.98], [-8.53, -6.22, 22.64], [-11.09, -1.56, 21.34], [-7.07, -5.58, 21.01], [-12.54, -2.22, 20.67], [-7.7, -7.06, 19.3], [-11.06, -1.59, 19.16], [-7.06, -5.61, 18.7], [-3.85, 1.75, 29.15], [-5.52, 3.42, 28.73], [-5.36, 1.15, 28.73], [-6.11, 1.9, 27.23], [-3.85, 1.75, 26.86], [-5.45, 3.35, 26.57], [-4.49, 0.28, 25.26], [-6.09, 1.88, 24.94], [-3.82, 1.73, 24.61], [-4.62, 2.52, 23.3], [-4.47, 0.26, 22.98], [-6.07, 1.86, 22.64], [-3.01, 0.9, 21.35], [-4.61, 2.51, 21.01], [-4.46, 0.25, 20.67], [-5.24, 1.02, 19.27], [-2.97, 0.88, 19.16], [-4.57, 2.48, 18.71], [-14.04, -2.82, 29.15], [-10.09, -6.78, 28.73], [-1.49, -0.61, 28.73], [-2.24, 0.14, 27.23], [-14.04, -2.82, 26.86], [-10.02, -6.84, 26.57], [-6.25, 4.15, 25.26], [-2.22, 0.12, 24.94], [-14.02, -2.84, 24.61], [-9.19, -7.67, 23.3], [-6.23, 4.13, 22.98], [-2.2, 0.1, 22.64], [-13.2, -3.67, 21.33], [-9.17, -7.69, 21.01], [-6.21, 4.12, 20.67], [-1.36, -0.73, 19.3], [-13.18, -3.69, 19.1], [-9.17, -7.69, 18.72], [-5.96, -0.36, 29.15], [-7.63, 1.31, 28.73], [-7.47, -0.96, 28.73], [-8.22, -0.21, 27.23], [-5.96, -0.36, 26.86], [-7.56, 1.25, 26.57], [-6.6, -1.83, 25.26], [-8.2, -0.23, 24.94], [-5.93, -0.38, 24.61], [-6.73, 0.41, 23.3], [-6.58, -1.85, 22.98], [-8.18, -0.25, 22.64], [-5.11, -1.21, 21.33], [-6.72, 0.4, 21.0], [-6.56, -1.86, 20.67], [-7.35, -1.08, 19.32], [-5.09, -1.24, 19.12], [-6.73, 0.38, 18.69], [-7.72, 3.51, 29.15], [-3.76, -0.45, 28.73], [-3.6, -2.72, 28.73], [-4.35, -1.97, 27.23], [-7.71, 3.51, 26.86], [-3.69, -0.51, 26.57], [-8.35, 2.04, 25.26], [-4.33, -1.99, 24.94], [-7.69, 3.48, 24.61], [-2.86, -1.34, 23.3], [-8.34, 2.02, 22.98], [-4.31, -2.0, 22.64], [-6.87, 2.66, 21.34], [-2.85, -1.36, 21.01], [-8.32, 2.01, 20.68], [-3.48, -2.83, 19.31], [-6.83, 2.63, 19.16], [-2.82, -1.37, 18.7], [-9.83, 1.4, 29.15], [-5.87, -2.56, 28.73], [-5.71, -4.83, 28.73], [-6.46, -4.08, 27.23], [-9.82, 1.4, 26.86], [-5.8, -2.62, 26.57], [-10.46, -0.07, 25.26], [-6.44, -4.1, 24.94], [-9.8, 1.38, 24.61], [-4.97, -3.45, 23.3], [-10.45, -0.09, 22.98], [-6.42, -4.11, 22.64], [-8.98, 0.55, 21.34], [-4.96, -3.47, 21.01], [-10.44, -0.1, 20.68], [-5.59, -4.95, 19.31], [-8.96, 0.53, 19.15], [-4.93, -3.49, 18.71]], "largest_force_eV_per_A": 0.047}, "run_times": ["structure search with the learned potential PET-MAD and D3 (216 atoms): 236 s on 16 vCPUs (Intel Xeon).", "r²SCAN+rVV10 relaxation of a slab in our DFT code, 3 runs (72 to 216 atoms): 11 to 235 s each on 16 vCPUs (AMD EPYC).", "r²SCAN+rVV10 single point of a slab in our DFT code, 3 runs (72 to 216 atoms): 20 to 244 s each on 16 vCPUs (AMD EPYC)."]}